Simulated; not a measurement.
{"formula": "CsSr2UO5", "space_group": "Immm", "property": "Bader charges", "method": {"name": "r²SCAN+U (U = 1 eV on uranium), with Bader's analysis of the density", "program": "our DFT code", "known_error": "In our tests on over 100 crystals, our DFT code's and VASP's mean charges of an element differed by 0.01 e in the median, and by about 0.3 e at most, in perchlorates, where our DFT code's match a calculation with all the electrons."}, "notes": ["A Bader charge is not an oxidation state: in a salt it's usually smaller, and in an alloy it also counts how the atoms share the space.", "Our own script averages the atoms' charges, and gives any maximum of the density on a bond between two like atoms of a non-metal or metalloid to those atoms.", "The values leave out spin–orbit coupling.", "The remaining notes are on the crystal's structure and ground state.", "The ground state's moments on uranium are the spins alone, without the orbital moments that spin–orbit coupling brings. The real moments on uranium, and their order, may be quite different, or they may vanish.", "In our tests on UO₂, CeO₂ and CeF₃, the gap in r²SCAN+U was about 1 to 3 eV too narrow (against the measured gaps in Chen and Kaltsoyannis, J. Phys. Chem. C 126, 11426, 2022; Lukens et al., Chemical Science, 2023; and Itoh et al., Journal of Luminescence, 2009).", "With spin–orbit coupling a gap in r²SCAN+U is usually too narrow, so it needn't be nearer the real one than the gap without.", "r²SCAN+U can choose the wrong magnetic order, or give one to a crystal that really has none."], "values": {"mean_charges_e": {"Cs": 0.81, "Sr": 1.6, "U": 2.73, "O": -1.35}, "mean_basin_volumes_Å3": {"Cs": 33.4, "Sr": 17.9, "U": 15.0, "O": 16.4}}, "structure": {"cell": {"a": 4.397, "b": 6.485, "c": 11.672}, "sites": [["Cs", "2a", 0, 0, 0], ["Sr", "4j", 0.5, 0, 0.2755], ["U", "2c", 0.5, 0.5, 0], ["O", "2d", 0.5, 0, 0.5], ["O", "8l", 0, 0.2163, 0.3616]], "relaxed_in": "r²SCAN+U (U = 1 eV on uranium)", "starting_structure": "a calculated one from the Alexandria database"}, "ground_state": {"method": "r²SCAN+U", "program": "our DFT code", "energy_above_hull_meV_per_atom": 0, "magnetic_order": "antiferromagnetic"}, "run_times": {"this_property": ["Our DFT code, r²SCAN+U single point with Bader charges (18 atoms, 144 k-points, spin-polarised): 31 s on 16 vCPUs (Intel Xeon)."]}}